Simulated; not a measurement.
{"formula": "K2NaAlO3", "space_group": "Cmme", "property": "lattice thermal conductivity", "of": {"temperature_K": 600}, "method": {"name": "the phonons' Boltzmann equation with three-phonon, four-phonon and isotope scattering, and wave-like tunnelling between branches, on forces from r²SCAN", "program": "The DFT code, phono3py 4.13 and FourPhonon 1.3, with our own scripts for the force constants", "known_error": "In our test of r²SCAN near 300 K on 7 crystals with such strongly damped phonons, it was typically a factor of 1.4 from the measured value, and mostly too low."}, "notes": ["K and Na are ordered here on sites with like surroundings, over which a real sample may mix them at random. The conductivity is the ordered model's. Scattering by disorder is left out, so the disordered alloy's may be several times lower, above all where it mixes unlike masses.", "The conductivity is a mean over directions, for the perfect lattice as it is at 0 K, whether or not that survives to this temperature.", "The force constants were fitted to the forces in 100 randomly displaced supercells, with Born charges found by perturbation theory with r²SCAN.", "The strongest bonds set the cubic forces' share, which says little of a loosely held atom.", "The carriers' medians are weighted by the heat that each mode carries, and that of the free path needn't be the product of the other two. These medians follow whichever modes still carry the heat, so more scattering can raise them.", "Branches are counted from the lowest at each wavevector.", "The phonons' mesh has 630 wavevectors, and a listed mode's share of the heat is that of all its equivalent wavevectors together. The modes nearest Γ also stand for the longer waves that the mesh misses, so their shares, and those of the lowest frequencies, depend on the mesh. The four-phonon rates are sampled at random, so the lifetime and share of a mode that is scattered mostly that way can be far off.", "Tunnelling between branches is in the conductivity, and is left out of the shares of the heat and of the medians.", "An element's sites are numbered in the order in which the structure lists them.", "Wavevectors q are in the reciprocal axes of the conventional cell. After ≡ comes the shortest equivalent one.", "The remaining notes are on the crystal's structure and ground state.", "The gap in r²SCAN is typically 20 to 30% too narrow, by our tests."], "caution": "Some of these results are doubtful; see the notes after them.", "values": {"conductivity_W_per_m_K": 2.0, "conductivity_by_axis_W_per_m_K": {"a": 2.9, "b": 1.6, "c": 1.6}, "isotopically_pure_conductivity_W_per_m_K": 2.0, "conductivity_in_100_nm_grains_W_per_m_K": 1.9, "conductivity_by_axis_within_one_100_nm_grain_W_per_m_K": {"a": 2.7, "b": 1.4, "c": 1.4}, "frequency_below_which_heat_is_carried_in_100_nm_grains_cm-1": {"50%": 93, "90%": 432}, "percent_of_heat_by_the_lowest_three_branches_in_100_nm_grains": 45, "lattice_thermal_diffusivity_mm2_per_s": 0.79, "isochoric_heat_capacity_MJ_per_m3_K": 2.57, "heat_carriers": {"median_free_path_nm": 3.3, "median_speed_km_per_s": 3.0, "median_lifetime_ps": 1.3, "percent_of_heat_capacity_that_carries_half_the_heat": 1.8}, "frequency_below_which_heat_is_carried_cm-1": {"50%": 78, "90%": 419}, "percent_of_heat_by_frequency_cm-1": {"0 to 100": 58, "100 to 200": 18, "200 to 300": 9, "300 to 400": 4, "400 to 500": 6, "500 to 600": 1, "over 600": 5}, "percent_of_heat_by_branch": {"1": 19, "2": 19, "3": 13, "4": 5, "5": 4, "6": 2, "7 to 42": 38}, "modes_that_carry_the_most_heat": [{"branch": 3, "at": "q = (1/9, 0, 0)", "equivalent_wavevectors": 2, "frequency_cm-1": 44, "speed_km_per_s": 6.6, "lifetime_ps": 9.3, "percent_of_heat": 3.0}, {"branch": 1, "at": "q = (1/9, 1/5, 1/7)", "equivalent_wavevectors": 8, "frequency_cm-1": 42, "speed_km_per_s": 3.4, "lifetime_ps": 7.6, "percent_of_heat": 2.1}, {"branch": 3, "at": "q = (0, 0, 1/7)", "equivalent_wavevectors": 2, "frequency_cm-1": 50, "speed_km_per_s": 6.8, "lifetime_ps": 5.3, "percent_of_heat": 2.1}, {"branch": 3, "at": "q = (0, 1/5, 0)", "equivalent_wavevectors": 2, "frequency_cm-1": 39, "speed_km_per_s": 6.1, "lifetime_ps": 7.8, "percent_of_heat": 2.1}, {"branch": 2, "at": "q = (1/9, 0, 1/7)", "equivalent_wavevectors": 4, "frequency_cm-1": 37, "speed_km_per_s": 3.8, "lifetime_ps": 10, "percent_of_heat": 2.0}, {"branch": 1, "at": "q = (1/9, 0, 0)", "equivalent_wavevectors": 2, "frequency_cm-1": 21, "speed_km_per_s": 3.3, "lifetime_ps": 24, "percent_of_heat": 1.9}, {"branch": 2, "at": "q = (1/9, 0, 0)", "equivalent_wavevectors": 2, "frequency_cm-1": 28, "speed_km_per_s": 4.3, "lifetime_ps": 12, "percent_of_heat": 1.7}, {"branch": 1, "at": "q = (1/9, 1/5, 0)", "equivalent_wavevectors": 4, "frequency_cm-1": 35, "speed_km_per_s": 4.0, "lifetime_ps": 8.3, "percent_of_heat": 1.6}], "heat_capacity_weighted_anharmonic_linewidth_percent_of_frequency": 6.9, "cubic_forces_at_classical_thermal_displacements_percent_of_harmonic": 26, "four_phonon_percent_of_heat_carrying_phonons_scattering": 20, "tunnelling_percent_of_conductivity": 28}, "structure": {"cell": {"a": 5.886, "b": 10.966, "c": 6.58}, "sites": [["K", "4a", 0.25, 0, 0], ["K", "4g", 0, 0.25, 0.3509], ["Na", "4b", 0.25, 0, 0.5], ["Al", "4g", 0, 0.25, 0.842], ["O", "4e", 0.25, 0.25, 0], ["O", "8m", 0, 0.115, 0.6965]], "relaxed_in": "r²SCAN", "starting_structure": "a calculated one, made by putting other elements into a structure from the Materials Project or the Crystallography Open Database and relaxing it with the learned potential PET-OMat"}, "ground_state": {"method": "r²SCAN", "program": "dft", "energy_above_hull_meV_per_atom": 0, "magnetic_order": "none"}, "notes_on_the_results": {"notes": ["The conductivity would be 21% higher without four-phonon scattering, and unchanged in the relaxation-time approximation.", "Our own correction for the longest sound waves, which phono3py's mesh samples poorly, gives 8% of the conductivity.", "The grains' walls are taken to scatter every phonon. The conductivity in grains includes 0.57 W/(m K) of tunnelling, which was calculated again with the walls' scattering added to the modes' widths. The values by axis within one grain include tunnelling.", "Tunnelling isn't calculated again for the mean values without four-phonon scattering and with one isotope of each element, but is held at 0.57 W/(m K).", "By the fitted force constants, the lowest optical mode at Γ is 60 cm⁻¹, moving the atoms mostly along a, with 69% of its kinetic energy on K (51% on K2 and 17% on K1) and 25% on O (14% on O1 and 12% on O2); and the lowest mode of the waves that double the cell, at the zone-boundary point q = (1, 0, 0) ≡ (0, 1, 0), is 45 cm⁻¹, moving the atoms mostly along a, with 72% of its kinetic energy on K (72% on K2) and 19% on O (18% on O1). A mode can be low because its atoms are heavy, so these shares needn't show which atom is held most loosely.", "At 600 K its phonons are strongly damped. Heat then also shifts their frequencies, which is left out, and can change the value by a third or more.", "A separate calculation of its harmonic spectrum, by frozen waves, found no imaginary mode at its own wavevectors."]}, "run_times": {"this_property": ["Drawing of randomly displaced supercells: 2 s on 4 vCPUs (Intel Xeon).", "r²SCAN single point, 60 runs: from 5 s (70 atoms, 4 k-points) to 29 s (70 atoms, 6 k-points) on 16 vCPUs, summing to 9.6 min.", "r²SCAN single point, 44 runs: from 11 s (42 atoms, 4 k-points) to 26 s (42 atoms, 2×2×2 k-mesh) on 4 vCPUs, summing to 13 min.", "r²SCAN DFPT permittivity and Born charges with their ground state (14 atoms, 48 k-points, further k-points of its own for the field's response): 7 s on 16 vCPUs (AMD EPYC).", "phono3py and FourPhonon, phonon Boltzmann transport with three-phonon scattering and randomly sampled four-phonon processes, after a fit of force constants to given forces (14 atoms, 630 three-phonon q-points): 4.5 min on 16 vCPUs (AMD EPYC).", "Together these used 4.6 vCPU-hours."]}}